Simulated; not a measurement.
{"formula": "Ta2FeB2", "space_group": "Cmmm", "property": "magnetocrystalline anisotropy and orbital moments", "method": {"name": "r²SCAN with spin–orbit coupling, in the projected form, by second variation, summed by tetrahedra", "program": "dft", "known_error": "On 20 ferromagnetic metals in our tests, given their measured structures and orders, it had the measured easy direction for 16 and the anisotropy constant within a factor of two for 10, but another order can reverse its sign. r²SCAN has no unique form for spins that can tilt. On 60 random magnets with small cells, in the DFT code but with smearing, older PAW data and coarser k-meshes, the spin–orbit part in its multicollinear form, which we trust less, differed from the projected form's by a median of 21%, and had the other sign for 6. In the projected form, second variation came within 10% of self-consistent runs for 56 of the 58 of those that had both."}, "notes": ["In the calculated order, spins are opposed in all of the Fe–Fe pairs at 3.07 Å and in none at 3.24 Å. The real crystal's pattern can be another.", "With so heavy an element, second variation can be a third off a self-consistent result.", "The anisotropy is for 0 K, and includes the dipolar energy. We haven't tested the orbital moments against measurements.", "The remaining notes are on the crystal's structure and ground state.", "r²SCAN puts the magnetic metals Cr, Fe and Co too low in energy beside many of their compounds, so one that has been made can seem unstable, most of all where that element is among its competing phases.", "r²SCAN can give a metal moments that are too large, or that the real one lacks, and can choose the wrong order."], "caution": "The crystal's structure or ground state is in some doubt; see the notes after the results.", "values": {"anisotropy_constant_MJ_per_m3": 1.3, "anisotropy_energy_meV_per_magnetic_atom": 0.46, "easy_axis": "[1 −0.29 0]", "hard_axis": "c", "direction_is_clear_of_the_k_point_error": true, "orbital_moments_μB": {"spins along [1 −0.29 0]": {"Fe": 0.105}, "spins along [410]": {"Fe": 0.103}}}, "structure": {"cell": {"a": 3.072, "b": 11.373, "c": 3.242}, "sites": [["Ta", "4i", 0, 0.135, 0], ["Fe", "2c", 0.5, 0, 0.5], ["B", "4j", 0, 0.2921, 0.5]], "relaxed_in": "r²SCAN", "starting_structure": "a calculated one from the Open Quantum Materials Database"}, "ground_state": {"method": "r²SCAN", "program": "dft", "energy_above_hull_meV_per_atom": 43, "magnetic_order": "antiferromagnetic", "kind_of_order_is_decided_in_this_method": false}, "notes_on_the_results": {"notes": ["Spin–orbit coupling is added to the collinear state by second variation. In r²SCAN the spin moments within atomic spheres are Fe ±2.17 μB.", "The easiest direction is [1 −0.29 0]. Spins along [410] cost 0.46 meV per magnetic atom more, and along c, the hardest, 1.09. The barrier between the first two is K = 1.30 MJ/m³, to within about 0.06 from the k-points and how they are summed. The order has less symmetry than the crystal, and this is for the domain whose spins are reversed by the shortest step along [1 −1 0] and kept by that along [110].", "In meV per magnetic atom, the energy along [410] less that along [1 −0.29 0] is made of +0.43 from spin–orbit coupling in second variation with smearing, +0.03 from removing the smearing and +0.00 from the dipolar fields between the atoms (without a sample's shape). Half the change in each element's spin–orbit energy is Ta +0.37, Fe +0.04, B +0.00. That splits what two elements cause together equally between them, and would add up to the first part if second order were exact.", "Orbital moments are means over a site's atoms, projected on orthogonalised (Löwdin) atomic orbitals, in second variation, and positive where parallel to the atom's spin.", "The dipolar part is summed over the spin density of the run without spin–orbit coupling. It leaves out each atom's field on itself, taking an atom to be all the points that lie nearest to it.", "In its projected form, r²SCAN sees the spin density only along the direction that is being tested, so a tilt of the spins away from that direction has no exchange field.", "The finest k-mesh has 9,720 points. The directions' energies are summed on it by tetrahedra, which have no smearing but converge more slowly with the k-mesh. The density, the spin and orbital moments and the elements' shares have a Gaussian smearing of 0.1 eV. The PAW data and the cutoff, of 561 eV, are the defaults of the DFT code.", "The remaining notes are on the crystal's structure and ground state.", "The crystal lies 43 meV per atom above another structure of this formula, in space group P4/mbm.", "The magnetic order is undecided, since the lowest states are too close to rank with confidence."]}, "run_times": {"this_property": ["r²SCAN single point (10 atoms, 360 k-points, spin-polarised): 34 s on 4 vCPUs (Intel Xeon).", "NumPy and SciPy, dipolar sum over the spin density: 5 s on 4 vCPUs (Intel Xeon).", "r²SCAN single point with force-theorem magnetic anisotropy, continued from the converged state, 2 runs (10 atoms, 360 k-points, spin-polarised): 8.8 min (2,880-point k-mesh for the non-self-consistent bands) and 22 min (9,720-point k-mesh for the non-self-consistent bands) on 4 vCPUs (Intel Xeon).", "Together these used 2.1 vCPU-hours."]}}